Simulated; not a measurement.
{"formula": "CaZnOS", "space_group": "P6_3mc", "property": "point defect", "of": {"defect": "S vacancy"}, "method": {"name": "HSE06 supercell at one k-point, with the atoms held where r²SCAN left them after a search in PBEsol, and corrected for its size", "program": "VASP 6.6.1, with our DFT code for the band gap and the permittivities, and pydefect 0.10.1 for the correction", "known_error": "Seven anion vacancies' levels were 0.5 eV from measured ones on average."}, "notes": ["The remaining notes are on the crystal's structure and ground state.", "The gap in r²SCAN is typically 20 to 30% too narrow, by our tests."], "caution": "Some of these results are doubtful; see the notes after them.", "values": {"host_band_gap_eV": 4.04, "stable_charges": [2, 0, -1, -2], "transition_levels": [{"charges": "+2/0", "above_valence_band_eV": 1.69, "below_conduction_band_eV": 2.35}, {"charges": "0/-1", "above_valence_band_eV": 3.62, "below_conduction_band_eV": 0.42}, {"charges": "-1/-2", "above_valence_band_eV": 4.03, "below_conduction_band_eV": 0.01}]}, "structure": {"cell": {"a": 3.75, "c": 11.333}, "sites": [["Ca", "2b", "1/3", "2/3", 0], ["Zn", "2a", 0, 0, 0.229], ["O", "2a", 0, 0, 0.0616], ["S", "2b", "1/3", "2/3", 0.3107]], "relaxed_in": "r²SCAN", "starting_structure": "a calculated one from the Materials Project"}, "ground_state": {"method": "r²SCAN", "program": "our DFT code", "energy_above_hull_meV_per_atom": 5, "magnetic_order": "none"}, "notes_on_the_results": {"notes": ["Charges from +2 to −2 were calculated, in a supercell of 56 atoms whose images lie 9.9 Å apart. There, at one mean-value k-point, away from Γ, VASP relaxed 13 defect structures with PBEsol, and then, with r²SCAN, the best at each charge that the defect held. A relaxation stops, often at its first step in the second functional, once it is predicted to gain under 4 meV more in the first or 8 meV in the second, and that gain is counted. One that runs out of steps may have up to 50 meV left. The size correction (after Kumagai and Oba) uses a static permittivity of 10.3.", "VASP then ran HSE06 on five of the defect's structures and on the perfect cell, with the atoms held. Those are the states that were stable in r²SCAN or might become so, and the hybrid hasn't tested any other charge. The valence-band top is the perfect cell's highest level, moved by r²SCAN's step from its k-point to the true top, and the gap of 4.0 eV is HSE06's by our DFT code.", "As the Fermi level rises through the gap, the defect's charge goes from +2 to 0, then −1, then −2. (+2/0) lies 1.69 eV above the valence-band top and 2.35 eV below the conduction-band bottom. It takes more than one electron at once (negative U), and there the charge +1 lies 0.29 eV higher. (0/−1) lies 3.62 eV above the valence-band top and 0.42 eV below the conduction-band bottom. (−1/−2) lies 4.03 eV above the valence-band top and 0.01 eV below the conduction-band bottom.", "Counting from the valence-band top, the study from r²SCAN's energies, in the same gap, has (+2/0) at 1.64 eV; (0/−1) at 3.47 eV; (−1/−2) at 3.91 eV.", "At a charge of +2, its 3 nearest Zn (at first 2.35 Å away) move about 0.5 Å outwards. At a charge of 0, its 3 nearest Zn (at first 2.35 Å away) move about 0.45 Å inwards. At a charge of −1, with one unpaired electron and 48% of the atoms' spin on two Zn, its 3 nearest Zn (at first 2.35 Å away) move by 0.4 to 0.7 Å inwards. At a charge of −2, its 3 nearest Zn (at first 2.35 Å away) move by 0.4 to 0.8 Å inwards.", "That near the conduction-band bottom, and at so high a charge, (−1/−2) may not lie in the gap at all, given the error of the correction for the cell's size.", "HSE06 often makes so wide a gap too narrow, by a few tenths of an eV or, in the widest, by over 2 eV, so levels may lie further from one edge or both than is given, and one just inside the true gap may be missed."]}, "run_times": {"this_property": ["Our DFT code, r²SCAN single point (8 atoms, 72 k-points): 8 s on 4 vCPUs (Intel Xeon Platinum 8223CL).", "Our DFT code, HSE06 single point (8 atoms, 50 k-points): 16 s on 16 vCPUs (Intel Xeon).", "Our DFT code, r²SCAN single point with band energies (8 atoms, 192 k-points, bands at 4 k-points): 11 s on 4 vCPUs (Intel Xeon).", "Our DFT code, r²SCAN DFPT Γ-point phonons, permittivity and Born charges with their ground state (8 atoms, 72 k-points, further k-points of its own for the field's response): 42 s on 4 vCPUs (AMD EPYC).", "pydefect, finite-size charge corrections, 18 runs: 2 to 3 s each on 4 vCPUs, summing to 39 s.", "Its runs, timed or not, include those on the perfect crystal, and the semilocal search for the defect's structures."]}}